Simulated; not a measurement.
{"material": "amorphous Nb₀.₈Ti₀.₂O₁.₄₆N₀.₆₃ on 4H-SiC", "family": "amorphous insulators on GaN and silicon carbide", "design": {"channel": "4H-SiC", "host": "Nb", "guest": "Ti", "share": 0.2, "nitrogen": 0.3}, "what": "one periodic stack of amorphous Nb₀.₈Ti₀.₂O₁.₄₆N₀.₆₃ and 4H-SiC(0001), with two interfaces", "formula": "Nb24Ti6C120H24N22O51Si120", "method": "Quenched from the melt with the learned potential PET-MAD, and partly relaxed in r²SCAN with the channel's inner planes held. The barriers use this stack's line-up, HSE06 edges for the channel, and dielectric-dependent PBE0 edges for the vibrating glass. The channel is two mirrored halves, whose backs are capped with hydrogen and face each other across a gap.", "check_against_measurements": {"summary": "Barriers for holes were compared with 18 photoemission values from three groups, mostly of simple oxides on GaN. A change of insulator within one group's values was 0.63 eV off, against 1.03 eV for predicting no change, but among the metal oxides alone it was hardly better than predicting no change. Barriers for electrons failed the same check (1.6 eV off, no better than no change), and oxynitrides, the interface's own dipole and the other properties are unchecked.", "properties": {"barrier for holes": {"bar": "missed, with an error in a change of 0.63 eV, where 0.5 was allowed and predicting no change gives 1.03", "least_change_taken_as_resolved": "0.65 eV"}}, "failed": {"barrier for electrons": "an error in a change of 1.63 eV, against a bar of 0.50 and 1.60 for predicting no change"}}, "known_limit": "Against 12 measured cases on GaN and SiC, ten of this method's conduction edges were within about 0.8 eV, as often high as low. MgO's was about 3 eV too low, and that of an oxide of Al and Ti 1.5 eV too high. So a change in the barrier for electrons between insulators was no better than predicting none.", "caveats": ["By our own rule, a cell is partly crystallised if its cations' strongest Bragg peak is over half a perfect crystal's. Glassy ones have 0.15 to 0.4 of it, and some lie between.", "The hybrid's gaps of these glasses can miss those of real films by about 2 eV either way. Silica's is 9.9 eV against a measured 8.9 (Afanas'ev and Stesmans, 2000), and MgO's barriers on GaN are 2.3 eV for holes and 0.1 for electrons, against a measured 1.2 and 2.8 (Supardan and colleagues, 2019)."], "quench_ps": 13.8, "partly_crystallised": false, "strongest_bragg_peak_of_the_cations": 0.355, "barriers_ev": {"electrons": -0.819, "holes": 0.979}, "r2scan_gap_at_one_k_point_ev": 0.061, "largest_force_left_ev_angstrom": 0.093, "structure_from_learned_potential": {"lattice_angstrom": [[9.228, 5.328, 0.0], [-9.228, 5.328, 0.0], [0.0, 0.0, 43.442]], "sites_fractional": [["Si", 0.9988, 0.4998, 0.6317], ["Si", 0.1641, 0.83, 0.6299], ["Si", 0.9987, 0.001, 0.6297], ["Si", 0.1664, 0.3376, 0.6318], ["Si", 0.329, 0.6643, 0.6328], ["Si", 0.3285, 0.1662, 0.6297], ["Si", 0.4981, 0.5067, 0.6301], ["Si", 0.6649, 0.8347, 0.6297], ["Si", 0.4959, 0.0008, 0.6308], ["Si", 0.6626, 0.3379, 0.6349], ["Si", 0.8308, 0.6691, 0.631], ["Si", 0.8331, 0.1673, 0.6305], ["C", 0.1646, 0.665, 0.6166], ["C", 0.3299, 0.9992, 0.6156], ["C", 0.1638, 0.1694, 0.6165], ["C", 0.3307, 0.5017, 0.6162], ["C", 0.4961, 0.8329, 0.6176], ["C", 0.4975, 0.3361, 0.6177], ["C", 0.6655, 0.6693, 0.6154], ["C", 0.8314, 0.0009, 0.6157], ["C", 0.6651, 0.1698, 0.6186], ["C", 0.8313, 0.5003, 0.6182], ["C", 0.9998, 0.8342, 0.6166], ["C", 0.9983, 0.334, 0.6167], ["Si", 0.1664, 0.6661, 0.573], ["Si", 0.3326, 0.9995, 0.5725], ["Si", 0.1662, 0.1675, 0.5729], ["Si", 0.3327, 0.5003, 0.5729], ["Si", 0.4988, 0.8328, 0.5733], ["Si", 0.5001, 0.3341, 0.5735], ["Si", 0.6664, 0.667, 0.5725], ["Si", 0.833, 0.0002, 0.5725], ["Si", 0.6665, 0.1678, 0.5737], ["Si", 0.8326, 0.4995, 0.5738], ["Si", 1.0, 0.8333, 0.5728], ["Si", 0.9998, 0.3336, 0.5731], ["C", 0.1667, 0.5, 0.5585], ["C", 0.3333, 0.8333, 0.5585], ["C", 0.1667, 1.0, 0.5585], ["C", 0.3333, 0.3333, 0.5585], ["C", 0.5, 0.6667, 0.5585], ["C", 0.5, 0.1667, 0.5585], ["C", 0.6667, 0.5, 0.5585], ["C", 0.8333, 0.8333, 0.5585], ["C", 0.6667, 1.0, 0.5585], ["C", 0.8333, 0.3333, 0.5585], ["C", 0.0, 0.6667, 0.5585], ["C", 0.0, 0.1667, 0.5585], ["Si", 0.1667, 0.5, 0.5149], ["Si", 0.3333, 0.8333, 0.5149], ["Si", 0.1667, 1.0, 0.5149], ["Si", 0.3333, 0.3333, 0.5149], ["Si", 0.5, 0.6667, 0.5149], ["Si", 0.5, 0.1667, 0.5149], ["Si", 0.6667, 0.5, 0.5149], ["Si", 0.8333, 0.8333, 0.5149], ["Si", 0.6667, 1.0, 0.5149], ["Si", 0.8333, 0.3333, 0.5149], ["Si", 0.0, 0.6667, 0.5149], ["Si", 0.0, 0.1667, 0.5149], ["C", 0.1667, 0.6667, 0.5004], ["C", 0.3333, 0.0, 0.5004], ["C", 0.1667, 0.1667, 0.5004], ["C", 0.3333, 0.5, 0.5004], ["C", 0.5, 0.8333, 0.5004], ["C", 0.5, 0.3333, 0.5004], ["C", 0.6667, 0.6667, 0.5004], ["C", 0.8333, 0.0, 0.5004], ["C", 0.6667, 0.1667, 0.5004], ["C", 0.8333, 0.5, 0.5004], ["C", 0.0, 0.8333, 0.5004], ["C", 0.0, 0.3333, 0.5004], ["Si", 0.1667, 0.6667, 0.4569], ["Si", 0.3333, 0.0, 0.4569], ["Si", 0.1667, 0.1667, 0.4569], ["Si", 0.3333, 0.5, 0.4569], ["Si", 0.5, 0.8333, 0.4569], ["Si", 0.5, 0.3333, 0.4569], ["Si", 0.6667, 0.6667, 0.4569], ["Si", 0.8333, 0.0, 0.4569], ["Si", 0.6667, 0.1667, 0.4569], ["Si", 0.8333, 0.5, 0.4569], ["Si", 0.0, 0.8333, 0.4569], ["Si", 0.0, 0.3333, 0.4569], ["C", 1.0, 0.5, 0.4426], ["C", 0.1667, 0.8333, 0.4426], ["C", 0.0, 0.0, 0.4426], ["C", 0.1667, 0.3333, 0.4426], ["C", 0.3333, 0.6667, 0.4426], ["C", 0.3333, 0.1667, 0.4426], ["C", 0.5, 0.5, 0.4426], ["C", 0.6667, 0.8333, 0.4426], ["C", 0.5, 1.0, 0.4426], ["C", 0.6667, 0.3333, 0.4426], ["C", 0.8333, 0.6667, 0.4426], ["C", 0.8333, 0.1667, 0.4426], ["Si", 1.0, 0.5, 0.399], ["Si", 0.1667, 0.8333, 0.399], ["Si", 0.0, 0.0, 0.399], ["Si", 0.1667, 0.3333, 0.399], ["Si", 0.3333, 0.6667, 0.399], ["Si", 0.3333, 0.1667, 0.399], ["Si", 0.5, 0.5, 0.399], ["Si", 0.6667, 0.8333, 0.399], ["Si", 0.5, 1.0, 0.399], ["Si", 0.6667, 0.3333, 0.399], ["Si", 0.8333, 0.6667, 0.399], ["Si", 0.8333, 0.1667, 0.399], ["C", 0.1667, 0.6667, 0.3845], ["C", 0.3333, 0.0, 0.3845], ["C", 0.1667, 0.1667, 0.3845], ["C", 0.3333, 0.5, 0.3845], ["C", 0.5, 0.8333, 0.3845], ["C", 0.5, 0.3333, 0.3845], ["C", 0.6667, 0.6667, 0.3845], ["C", 0.8333, 0.0, 0.3845], ["C", 0.6667, 0.1667, 0.3845], ["C", 0.8333, 0.5, 0.3845], ["C", 0.0, 0.8333, 0.3845], ["C", 0.0, 0.3333, 0.3845], ["H", 0.1667, 0.6667, 0.3598], ["H", 0.3333, 0.0, 0.3598], ["H", 0.1667, 0.1667, 0.3598], ["H", 0.3333, 0.5, 0.3598], ["H", 0.5, 0.8333, 0.3598], ["H", 0.5, 0.3333, 0.3598], ["H", 0.6667, 0.6667, 0.3598], ["H", 0.8333, 0.0, 0.3598], ["H", 0.6667, 0.1667, 0.3598], ["H", 0.8333, 0.5, 0.3598], ["H", 0.0, 0.8333, 0.3598], ["H", 0.0, 0.3333, 0.3598], ["Si", 0.0013, 0.5025, 0.0021], ["Si", 0.1689, 0.8369, 0.9998], ["Si", 0.9999, 0.9989, 0.0001], ["Si", 0.1667, 0.3374, 0.0007], ["Si", 0.3324, 0.6703, 0.9999], ["Si", 0.3325, 0.1695, 0.9996], ["Si", 0.4972, 0.4986, 0.0003], ["Si", 0.6693, 0.8344, 0.9998], ["Si", 0.5048, 0.004, 0.9988], ["Si", 0.6697, 0.3326, 0.9998], ["Si", 0.8307, 0.6674, 0.9994], ["Si", 0.8341, 0.1639, 0.0026], ["C", 0.1676, 0.6704, 0.0149], ["C", 0.3363, 0.0037, 0.0135], ["C", 0.1658, 0.1687, 0.0141], ["C", 0.3331, 0.5034, 0.0145], ["C", 0.5016, 0.8354, 0.0133], ["C", 0.5015, 0.3334, 0.0137], ["C", 0.6645, 0.6658, 0.0141], ["C", 0.8348, 0.9981, 0.0152], ["C", 0.6679, 0.1668, 0.0152], ["C", 0.8331, 0.502, 0.0138], ["C", 0.0002, 0.8325, 0.014], ["C", 0.0, 0.3341, 0.0151], ["Si", 0.1671, 0.6678, 0.0582], ["Si", 0.3342, 0.0009, 0.0576], ["Si", 0.1664, 0.167, 0.0579], ["Si", 0.3334, 0.5009, 0.058], ["Si", 0.5004, 0.8338, 0.0575], ["Si", 0.5003, 0.3331, 0.0577], ["Si", 0.6661, 0.6665, 0.0578], ["Si", 0.8335, 0.9992, 0.0584], ["Si", 0.6661, 0.1663, 0.0583], ["Si", 0.833, 0.5005, 0.0578], ["Si", 1.0, 0.833, 0.0578], ["Si", 0.0002, 0.3334, 0.0585], ["C", 0.1667, 0.5, 0.0723], ["C", 0.3333, 0.8333, 0.0723], ["C", 0.1667, 1.0, 0.0723], ["C", 0.3333, 0.3333, 0.0723], ["C", 0.5, 0.6667, 0.0723], ["C", 0.5, 0.1667, 0.0723], ["C", 0.6667, 0.5, 0.0723], ["C", 0.8333, 0.8333, 0.0723], ["C", 0.6667, 1.0, 0.0723], ["C", 0.8333, 0.3333, 0.0723], ["C", 0.0, 0.6667, 0.0723], ["C", 0.0, 0.1667, 0.0723], ["Si", 0.1667, 0.5, 0.1159], ["Si", 0.3333, 0.8333, 0.1159], ["Si", 0.1667, 1.0, 0.1159], ["Si", 0.3333, 0.3333, 0.1159], ["Si", 0.5, 0.6667, 0.1159], ["Si", 0.5, 0.1667, 0.1159], ["Si", 0.6667, 0.5, 0.1159], ["Si", 0.8333, 0.8333, 0.1159], ["Si", 0.6667, 1.0, 0.1159], ["Si", 0.8333, 0.3333, 0.1159], ["Si", 0.0, 0.6667, 0.1159], ["Si", 0.0, 0.1667, 0.1159], ["C", 0.1667, 0.6667, 0.1304], ["C", 0.3333, 0.0, 0.1304], ["C", 0.1667, 0.1667, 0.1304], ["C", 0.3333, 0.5, 0.1304], ["C", 0.5, 0.8333, 0.1304], ["C", 0.5, 0.3333, 0.1304], ["C", 0.6667, 0.6667, 0.1304], ["C", 0.8333, 0.0, 0.1304], ["C", 0.6667, 0.1667, 0.1304], ["C", 0.8333, 0.5, 0.1304], ["C", 0.0, 0.8333, 0.1304], ["C", 0.0, 0.3333, 0.1304], ["Si", 0.1667, 0.6667, 0.1739], ["Si", 0.3333, 0.0, 0.1739], ["Si", 0.1667, 0.1667, 0.1739], ["Si", 0.3333, 0.5, 0.1739], ["Si", 0.5, 0.8333, 0.1739], ["Si", 0.5, 0.3333, 0.1739], ["Si", 0.6667, 0.6667, 0.1739], ["Si", 0.8333, 0.0, 0.1739], ["Si", 0.6667, 0.1667, 0.1739], ["Si", 0.8333, 0.5, 0.1739], ["Si", 0.0, 0.8333, 0.1739], ["Si", 0.0, 0.3333, 0.1739], ["C", 1.0, 0.5, 0.1882], ["C", 0.1667, 0.8333, 0.1882], ["C", 0.0, 0.0, 0.1882], ["C", 0.1667, 0.3333, 0.1882], ["C", 0.3333, 0.6667, 0.1882], ["C", 0.3333, 0.1667, 0.1882], ["C", 0.5, 0.5, 0.1882], ["C", 0.6667, 0.8333, 0.1882], ["C", 0.5, 1.0, 0.1882], ["C", 0.6667, 0.3333, 0.1882], ["C", 0.8333, 0.6667, 0.1882], ["C", 0.8333, 0.1667, 0.1882], ["Si", 1.0, 0.5, 0.2318], ["Si", 0.1667, 0.8333, 0.2318], ["Si", 0.0, 0.0, 0.2318], ["Si", 0.1667, 0.3333, 0.2318], ["Si", 0.3333, 0.6667, 0.2318], ["Si", 0.3333, 0.1667, 0.2318], ["Si", 0.5, 0.5, 0.2318], ["Si", 0.6667, 0.8333, 0.2318], ["Si", 0.5, 1.0, 0.2318], ["Si", 0.6667, 0.3333, 0.2318], ["Si", 0.8333, 0.6667, 0.2318], ["Si", 0.8333, 0.1667, 0.2318], ["C", 0.1667, 0.6667, 0.2464], ["C", 0.3333, 0.0, 0.2464], ["C", 0.1667, 0.1667, 0.2464], ["C", 0.3333, 0.5, 0.2464], ["C", 0.5, 0.8333, 0.2464], ["C", 0.5, 0.3333, 0.2464], ["C", 0.6667, 0.6667, 0.2464], ["C", 0.8333, 0.0, 0.2464], ["C", 0.6667, 0.1667, 0.2464], ["C", 0.8333, 0.5, 0.2464], ["C", 0.0, 0.8333, 0.2464], ["C", 0.0, 0.3333, 0.2464], ["H", 0.1667, 0.6667, 0.271], ["H", 0.3333, 0.0, 0.271], ["H", 0.1667, 0.1667, 0.271], ["H", 0.3333, 0.5, 0.271], ["H", 0.5, 0.8333, 0.271], ["H", 0.5, 0.3333, 0.271], ["H", 0.6667, 0.6667, 0.271], ["H", 0.8333, 0.0, 0.271], ["H", 0.6667, 0.1667, 0.271], ["H", 0.8333, 0.5, 0.271], ["H", 0.0, 0.8333, 0.271], ["H", 0.0, 0.3333, 0.271], ["Ti", 0.0044, 0.2972, 0.6961], ["N", 0.6017, 0.6784, 0.7941], ["Nb", 0.0126, 0.6915, 0.8878], ["N", 0.633, 0.6707, 0.9048], ["O", 0.9239, 0.1194, 0.7207], ["N", 0.7127, 0.569, 0.7341], ["Nb", 0.9234, 0.2713, 0.8177], ["O", 0.9656, 0.1709, 0.8586], ["N", 0.6462, 0.3448, 0.6746], ["O", 0.99, 0.4184, 0.7249], ["Nb", 0.6742, 0.6583, 0.697], ["Ti", 0.4198, 0.7711, 0.7436], ["N", 0.011, 0.6761, 0.7254], ["N", 0.6855, 0.3156, 0.9603], ["Nb", 0.788, 0.7892, 0.9311], ["Nb", 0.1369, 0.6499, 0.7026], ["N", 0.8092, 0.6731, 0.6697], ["O", 0.014, 0.2198, 0.7848], ["N", 0.069, 0.7187, 0.8435], ["Ti", 0.7555, 0.7275, 0.7636], ["N", 0.9388, 0.4149, 0.7841], ["Nb", 0.5437, 0.1892, 0.8148], ["O", 0.0145, 0.5022, 0.9646], ["Nb", 0.5875, 0.3446, 0.7141], ["O", 0.3172, 0.6787, 0.9618], ["O", 0.4742, 0.9997, 0.6686], ["Nb", 0.8765, 0.5247, 0.7522], ["O", 0.8309, 0.981, 0.901], ["O", 0.8477, 0.5355, 0.8912], ["N", 0.0603, 0.561, 0.7815], ["Nb", 0.4443, 0.1493, 0.8905], ["N", 0.149, 0.0012, 0.7247], ["O", 0.6205, 0.8138, 0.8534], ["O", 0.794, 0.8415, 0.722], ["N", 0.2997, 0.9776, 0.9091], ["O", 0.508, 0.6902, 0.7184], ["N", 0.1833, 0.8656, 0.7896], ["O", 0.4712, 0.3231, 0.9082], ["O", 0.3642, 0.6985, 0.8424], ["O", 0.6867, 0.8364, 0.962], ["Nb", 0.2856, 0.0003, 0.759], ["O", 0.9364, 0.9119, 0.7761], ["O", 0.3161, 0.6512, 0.6706], ["O", 0.1647, 0.3138, 0.7295], ["O", 0.9893, 0.9985, 0.6677], ["O", 0.6741, 0.8446, 0.6681], ["Nb", 0.8207, 0.9567, 0.853], ["N", 0.9524, 0.3137, 0.9161], ["O", 0.448, 0.5052, 0.8511], ["N", 0.849, 0.6378, 0.7868], ["O", 0.4347, 0.1484, 0.7219], ["O", 0.2881, 0.4543, 0.7879], ["O", 0.0103, 0.4963, 0.6697], ["Nb", 0.1164, 0.4156, 0.7629], ["Ti", 0.9927, 0.1687, 0.9007], ["N", 0.0742, 0.4438, 0.8356], ["O", 0.4714, 0.4752, 0.9628], ["O", 0.8284, 0.1483, 0.965], ["Nb", 0.0706, 0.0858, 0.749], ["O", 0.4399, 0.4093, 0.7178], ["O", 0.6169, 0.1511, 0.8973], ["Nb", 0.3607, 0.8549, 0.9351], ["O", 0.2294, 0.1446, 0.7753], ["Nb", 0.1165, 0.4768, 0.9322], ["Ti", 0.138, 0.9895, 0.9325], ["O", 0.3129, 0.1438, 0.667], ["O", 0.3022, 0.4898, 0.9106], ["O", 0.1699, 0.8203, 0.6689], ["O", 0.4791, 0.1085, 0.7768], ["O", 0.5082, 0.9917, 0.8266], ["Nb", 0.1794, 0.6379, 0.8229], ["N", 0.9831, 0.837, 0.9106], ["N", 0.162, 0.17, 0.9128], ["O", 0.7758, 0.0289, 0.8184], ["O", 0.7197, 0.3319, 0.7412], ["O", 0.8155, 0.6722, 0.9616], ["O", 0.93, 0.8771, 0.8415], ["O", 0.1483, 0.6507, 0.9108], ["Nb", 0.7233, 0.2, 0.9373], ["O", 0.3138, 0.1755, 0.9617], ["N", 0.1729, 0.3527, 0.6719], ["O", 0.4985, 0.5383, 0.6675], ["Nb", 0.4767, 0.6542, 0.882], ["O", 0.4467, 0.7965, 0.905], ["O", 0.5886, 0.9024, 0.7681], ["Nb", 0.3224, 0.999, 0.6922], ["Nb", 0.0007, 0.7984, 0.8076], ["O", 0.1749, 0.3569, 0.9623], ["O", 0.3484, 0.7345, 0.7872], ["Nb", 0.4615, 0.4935, 0.8079], ["O", 0.5301, 0.3625, 0.8039], ["O", 0.737, 0.2656, 0.8254], ["O", 0.4128, 0.1612, 0.8489], ["O", 0.8478, 0.1599, 0.6691], ["O", 0.9993, 0.9847, 0.9622], ["N", 0.5172, 0.0046, 0.9579], ["N", 0.3189, 0.8606, 0.7256], ["Nb", 0.3339, 0.4926, 0.7018], ["Nb", 0.3358, 0.3432, 0.9327], ["N", 0.2502, 0.584, 0.7309], ["Ti", 0.8404, 0.9783, 0.6903], ["Nb", 0.5337, 0.8466, 0.8093], ["O", 0.1857, 0.8541, 0.9617]]}, "structure_after_r2scan": {"lattice_angstrom": [[9.228, 5.328, 0.0], [-9.228, 5.328, 0.0], [0.0, 0.0, 43.442]], "sites_fractional": [["Si", 0.0, 0.4977, 0.6315], ["Si", 0.1651, 0.8278, 0.6298], ["Si", 0.0002, 0.9986, 0.6294], ["Si", 0.1688, 0.3356, 0.6312], ["Si", 0.3304, 0.6624, 0.6324], ["Si", 0.3296, 0.1634, 0.6302], ["Si", 0.4995, 0.5048, 0.6295], ["Si", 0.6667, 0.8332, 0.6298], ["Si", 0.4962, 0.9988, 0.6312], ["Si", 0.664, 0.3357, 0.6346], ["Si", 0.8318, 0.667, 0.6307], ["Si", 0.8354, 0.165, 0.6311], ["C", 0.1658, 0.6633, 0.6163], ["C", 0.3309, 0.9974, 0.6155], ["C", 0.1655, 0.1671, 0.6164], ["C", 0.3323, 0.5004, 0.6158], ["C", 0.4978, 0.8318, 0.6177], ["C", 0.4982, 0.3339, 0.6177], ["C", 0.6667, 0.6679, 0.6151], ["C", 0.833, 0.9994, 0.6156], ["C", 0.6667, 0.1675, 0.619], ["C", 0.8325, 0.4986, 0.6179], ["C", 0.0007, 0.8322, 0.6163], ["C", 0.9995, 0.3319, 0.6167], ["Si", 0.1666, 0.6658, 0.573], ["Si", 0.3327, 0.9992, 0.5726], ["Si", 0.1665, 0.1671, 0.5729], ["Si", 0.3328, 0.5001, 0.5728], ["Si", 0.4991, 0.8326, 0.5734], ["Si", 0.5, 0.3334, 0.5735], ["Si", 0.6667, 0.6669, 0.5724], ["Si", 0.8332, 0.0, 0.5725], ["Si", 0.6669, 0.1673, 0.574], ["Si", 0.8328, 0.4992, 0.5737], ["Si", 0.0001, 0.8329, 0.5728], ["Si", 0.9999, 0.333, 0.5731], ["C", 0.1667, 0.5, 0.5585], ["C", 0.3333, 0.8333, 0.5585], ["C", 0.1667, 1.0, 0.5585], ["C", 0.3333, 0.3333, 0.5585], ["C", 0.5, 0.6667, 0.5585], ["C", 0.5, 0.1667, 0.5585], ["C", 0.6667, 0.5, 0.5585], ["C", 0.8333, 0.8333, 0.5585], ["C", 0.6667, 1.0, 0.5585], ["C", 0.8333, 0.3333, 0.5585], ["C", 0.0, 0.6667, 0.5585], ["C", 0.0, 0.1667, 0.5585], ["Si", 0.1667, 0.5, 0.5149], ["Si", 0.3333, 0.8333, 0.5149], ["Si", 0.1667, 1.0, 0.5149], ["Si", 0.3333, 0.3333, 0.5149], ["Si", 0.5, 0.6667, 0.5149], ["Si", 0.5, 0.1667, 0.5149], ["Si", 0.6667, 0.5, 0.5149], ["Si", 0.8333, 0.8333, 0.5149], ["Si", 0.6667, 1.0, 0.5149], ["Si", 0.8333, 0.3333, 0.5149], ["Si", 0.0, 0.6667, 0.5149], ["Si", 0.0, 0.1667, 0.5149], ["C", 0.1667, 0.6667, 0.5004], ["C", 0.3333, 0.0, 0.5004], ["C", 0.1667, 0.1667, 0.5004], ["C", 0.3333, 0.5, 0.5004], ["C", 0.5, 0.8333, 0.5004], ["C", 0.5, 0.3333, 0.5004], ["C", 0.6667, 0.6667, 0.5004], ["C", 0.8333, 0.0, 0.5004], ["C", 0.6667, 0.1667, 0.5004], ["C", 0.8333, 0.5, 0.5004], ["C", 0.0, 0.8333, 0.5004], ["C", 0.0, 0.3333, 0.5004], ["Si", 0.1667, 0.6667, 0.4569], ["Si", 0.3333, 0.0, 0.4569], ["Si", 0.1667, 0.1667, 0.4569], ["Si", 0.3333, 0.5, 0.4569], ["Si", 0.5, 0.8333, 0.4569], ["Si", 0.5, 0.3333, 0.4569], ["Si", 0.6667, 0.6667, 0.4569], ["Si", 0.8333, 0.0, 0.4569], ["Si", 0.6667, 0.1667, 0.4569], ["Si", 0.8333, 0.5, 0.4569], ["Si", 0.0, 0.8333, 0.4569], ["Si", 0.0, 0.3333, 0.4569], ["C", 1.0, 0.5, 0.4426], ["C", 0.1667, 0.8333, 0.4426], ["C", 0.0, 0.0, 0.4426], ["C", 0.1667, 0.3333, 0.4426], ["C", 0.3333, 0.6667, 0.4426], ["C", 0.3333, 0.1667, 0.4426], ["C", 0.5, 0.5, 0.4426], ["C", 0.6667, 0.8333, 0.4426], ["C", 0.5, 1.0, 0.4426], ["C", 0.6667, 0.3333, 0.4426], ["C", 0.8333, 0.6667, 0.4426], ["C", 0.8333, 0.1667, 0.4426], ["Si", 1.0, 0.5, 0.399], ["Si", 0.1667, 0.8333, 0.399], ["Si", 0.0, 0.0, 0.399], ["Si", 0.1667, 0.3333, 0.399], ["Si", 0.3333, 0.6667, 0.399], ["Si", 0.3333, 0.1667, 0.399], ["Si", 0.5, 0.5, 0.399], ["Si", 0.6667, 0.8333, 0.399], ["Si", 0.5, 1.0, 0.399], ["Si", 0.6667, 0.3333, 0.399], ["Si", 0.8333, 0.6667, 0.399], ["Si", 0.8333, 0.1667, 0.399], ["C", 0.1667, 0.6667, 0.3845], ["C", 0.3333, 0.0, 0.3845], ["C", 0.1667, 0.1667, 0.3845], ["C", 0.3333, 0.5, 0.3845], ["C", 0.5, 0.8333, 0.3845], ["C", 0.5, 0.3333, 0.3845], ["C", 0.6667, 0.6667, 0.3845], ["C", 0.8333, 0.0, 0.3845], ["C", 0.6667, 0.1667, 0.3845], ["C", 0.8333, 0.5, 0.3845], ["C", 0.0, 0.8333, 0.3845], ["C", 0.0, 0.3333, 0.3845], ["H", 0.1667, 0.6667, 0.3598], ["H", 0.3333, 0.0, 0.3598], ["H", 0.1667, 0.1667, 0.3598], ["H", 0.3333, 0.5, 0.3598], ["H", 0.5, 0.8333, 0.3598], ["H", 0.5, 0.3333, 0.3598], ["H", 0.6667, 0.6667, 0.3598], ["H", 0.8333, 0.0, 0.3598], ["H", 0.6667, 0.1667, 0.3598], ["H", 0.8333, 0.5, 0.3598], ["H", 0.0, 0.8333, 0.3598], ["H", 0.0, 0.3333, 0.3598], ["Si", 0.0018, 0.5019, 0.0015], ["Si", 0.1692, 0.836, 0.9995], ["Si", 0.9995, 0.9976, 0.9998], ["Si", 0.1669, 0.3366, 0.0007], ["Si", 0.3326, 0.6696, 0.9998], ["Si", 0.3325, 0.1684, 0.999], ["Si", 0.4971, 0.4977, 0.9999], ["Si", 0.6698, 0.8338, 0.9995], ["Si", 0.5047, 0.0027, 0.9987], ["Si", 0.6699, 0.332, 0.9992], ["Si", 0.8311, 0.6659, 0.9993], ["Si", 0.8347, 0.1637, 0.0023], ["C", 0.1677, 0.6695, 0.0149], ["C", 0.3363, 0.003, 0.0134], ["C", 0.1658, 0.1677, 0.0138], ["C", 0.3335, 0.5028, 0.0144], ["C", 0.502, 0.8345, 0.0133], ["C", 0.5015, 0.3326, 0.0135], ["C", 0.6646, 0.6649, 0.014], ["C", 0.8349, 0.9978, 0.0152], ["C", 0.6681, 0.1663, 0.015], ["C", 0.8336, 0.501, 0.0137], ["C", 0.0004, 0.8318, 0.0139], ["C", 0.0004, 0.3337, 0.015], ["Si", 0.1669, 0.6676, 0.0581], ["Si", 0.3342, 0.0008, 0.0574], ["Si", 0.1662, 0.1667, 0.0576], ["Si", 0.3335, 0.5009, 0.0579], ["Si", 0.5004, 0.8335, 0.0574], ["Si", 0.5004, 0.3328, 0.0574], ["Si", 0.666, 0.6662, 0.0576], ["Si", 0.8336, 0.9991, 0.0582], ["Si", 0.6661, 0.1662, 0.0581], ["Si", 0.833, 0.5002, 0.0577], ["Si", 0.0, 0.8327, 0.0576], ["Si", 0.0002, 0.3333, 0.0583], ["C", 0.1667, 0.5, 0.0723], ["C", 0.3333, 0.8333, 0.0723], ["C", 0.1667, 1.0, 0.0723], ["C", 0.3333, 0.3333, 0.0723], ["C", 0.5, 0.6667, 0.0723], ["C", 0.5, 0.1667, 0.0723], ["C", 0.6667, 0.5, 0.0723], ["C", 0.8333, 0.8333, 0.0723], ["C", 0.6667, 1.0, 0.0723], ["C", 0.8333, 0.3333, 0.0723], ["C", 0.0, 0.6667, 0.0723], ["C", 0.0, 0.1667, 0.0723], ["Si", 0.1667, 0.5, 0.1159], ["Si", 0.3333, 0.8333, 0.1159], ["Si", 0.1667, 1.0, 0.1159], ["Si", 0.3333, 0.3333, 0.1159], ["Si", 0.5, 0.6667, 0.1159], ["Si", 0.5, 0.1667, 0.1159], ["Si", 0.6667, 0.5, 0.1159], ["Si", 0.8333, 0.8333, 0.1159], ["Si", 0.6667, 1.0, 0.1159], ["Si", 0.8333, 0.3333, 0.1159], ["Si", 0.0, 0.6667, 0.1159], ["Si", 0.0, 0.1667, 0.1159], ["C", 0.1667, 0.6667, 0.1304], ["C", 0.3333, 0.0, 0.1304], ["C", 0.1667, 0.1667, 0.1304], ["C", 0.3333, 0.5, 0.1304], ["C", 0.5, 0.8333, 0.1304], ["C", 0.5, 0.3333, 0.1304], ["C", 0.6667, 0.6667, 0.1304], ["C", 0.8333, 0.0, 0.1304], ["C", 0.6667, 0.1667, 0.1304], ["C", 0.8333, 0.5, 0.1304], ["C", 0.0, 0.8333, 0.1304], ["C", 0.0, 0.3333, 0.1304], ["Si", 0.1667, 0.6667, 0.1739], ["Si", 0.3333, 0.0, 0.1739], ["Si", 0.1667, 0.1667, 0.1739], ["Si", 0.3333, 0.5, 0.1739], ["Si", 0.5, 0.8333, 0.1739], ["Si", 0.5, 0.3333, 0.1739], ["Si", 0.6667, 0.6667, 0.1739], ["Si", 0.8333, 0.0, 0.1739], ["Si", 0.6667, 0.1667, 0.1739], ["Si", 0.8333, 0.5, 0.1739], ["Si", 0.0, 0.8333, 0.1739], ["Si", 0.0, 0.3333, 0.1739], ["C", 1.0, 0.5, 0.1882], ["C", 0.1667, 0.8333, 0.1882], ["C", 0.0, 0.0, 0.1882], ["C", 0.1667, 0.3333, 0.1882], ["C", 0.3333, 0.6667, 0.1882], ["C", 0.3333, 0.1667, 0.1882], ["C", 0.5, 0.5, 0.1882], ["C", 0.6667, 0.8333, 0.1882], ["C", 0.5, 1.0, 0.1882], ["C", 0.6667, 0.3333, 0.1882], ["C", 0.8333, 0.6667, 0.1882], ["C", 0.8333, 0.1667, 0.1882], ["Si", 1.0, 0.5, 0.2318], ["Si", 0.1667, 0.8333, 0.2318], ["Si", 0.0, 0.0, 0.2318], ["Si", 0.1667, 0.3333, 0.2318], ["Si", 0.3333, 0.6667, 0.2318], ["Si", 0.3333, 0.1667, 0.2318], ["Si", 0.5, 0.5, 0.2318], ["Si", 0.6667, 0.8333, 0.2318], ["Si", 0.5, 1.0, 0.2318], ["Si", 0.6667, 0.3333, 0.2318], ["Si", 0.8333, 0.6667, 0.2318], ["Si", 0.8333, 0.1667, 0.2318], ["C", 0.1667, 0.6667, 0.2464], ["C", 0.3333, 0.0, 0.2464], ["C", 0.1667, 0.1667, 0.2464], ["C", 0.3333, 0.5, 0.2464], ["C", 0.5, 0.8333, 0.2464], ["C", 0.5, 0.3333, 0.2464], ["C", 0.6667, 0.6667, 0.2464], ["C", 0.8333, 0.0, 0.2464], ["C", 0.6667, 0.1667, 0.2464], ["C", 0.8333, 0.5, 0.2464], ["C", 0.0, 0.8333, 0.2464], ["C", 0.0, 0.3333, 0.2464], ["H", 0.1667, 0.6667, 0.271], ["H", 0.3333, 0.0, 0.271], ["H", 0.1667, 0.1667, 0.271], ["H", 0.3333, 0.5, 0.271], ["H", 0.5, 0.8333, 0.271], ["H", 0.5, 0.3333, 0.271], ["H", 0.6667, 0.6667, 0.271], ["H", 0.8333, 0.0, 0.271], ["H", 0.6667, 0.1667, 0.271], ["H", 0.8333, 0.5, 0.271], ["H", 0.0, 0.8333, 0.271], ["H", 0.0, 0.3333, 0.271], ["Ti", 0.0154, 0.2915, 0.6968], ["N", 0.6156, 0.6699, 0.7946], ["Nb", 0.0186, 0.6922, 0.8879], ["N", 0.6399, 0.6745, 0.9053], ["O", 0.9371, 0.1132, 0.7212], ["N", 0.7206, 0.5614, 0.7343], ["Nb", 0.943, 0.2631, 0.8172], ["O", 0.9771, 0.1685, 0.8577], ["N", 0.6514, 0.3448, 0.6742], ["O", 0.005, 0.4201, 0.7247], ["Nb", 0.6795, 0.6491, 0.697], ["Ti", 0.4287, 0.7674, 0.7429], ["N", 0.0165, 0.6711, 0.724], ["N", 0.6837, 0.3147, 0.9597], ["Nb", 0.7951, 0.7902, 0.932], ["Nb", 0.1409, 0.6355, 0.7023], ["N", 0.8131, 0.669, 0.6695], ["O", 0.0242, 0.2115, 0.783], ["N", 0.0793, 0.7109, 0.8434], ["Ti", 0.768, 0.7168, 0.7637], ["N", 0.9618, 0.4138, 0.7836], ["Nb", 0.5636, 0.1824, 0.8154], ["O", 0.0141, 0.5012, 0.9641], ["Nb", 0.5968, 0.3364, 0.7143], ["O", 0.3194, 0.6792, 0.9618], ["O", 0.4728, 0.9956, 0.6686], ["Nb", 0.8929, 0.5198, 0.7515], ["O", 0.8372, 0.9824, 0.9003], ["O", 0.8538, 0.5364, 0.8894], ["N", 0.075, 0.5572, 0.7812], ["Nb", 0.4469, 0.1479, 0.8905], ["N", 0.1567, 0.9955, 0.7245], ["O", 0.6356, 0.8054, 0.8525], ["O", 0.8009, 0.8327, 0.7218], ["N", 0.2998, 0.9736, 0.9085], ["O", 0.5149, 0.6874, 0.7168], ["N", 0.1988, 0.8632, 0.7893], ["O", 0.4672, 0.3202, 0.9066], ["O", 0.3806, 0.6984, 0.8425], ["O", 0.6875, 0.8356, 0.9619], ["Nb", 0.3015, 0.0046, 0.7595], ["O", 0.9458, 0.9048, 0.7756], ["O", 0.3163, 0.6462, 0.6702], ["O", 0.1769, 0.3136, 0.7289], ["O", 0.9925, 0.9931, 0.6673], ["O", 0.6806, 0.8424, 0.668], ["Nb", 0.8323, 0.9503, 0.853], ["N", 0.954, 0.3128, 0.9154], ["O", 0.4586, 0.5007, 0.8512], ["N", 0.8652, 0.6336, 0.7863], ["O", 0.4439, 0.141, 0.7218], ["O", 0.3096, 0.4428, 0.7864], ["O", 0.0121, 0.4915, 0.6692], ["Nb", 0.1417, 0.4186, 0.7637], ["Ti", 0.9963, 0.1699, 0.9004], ["N", 0.1031, 0.4402, 0.8323], ["O", 0.4719, 0.4754, 0.9625], ["O", 0.8309, 0.149, 0.9648], ["Nb", 0.0727, 0.0739, 0.7499], ["O", 0.4543, 0.4078, 0.7162], ["O", 0.6217, 0.1539, 0.8972], ["Nb", 0.3636, 0.8521, 0.9343], ["O", 0.2406, 0.1397, 0.7752], ["Nb", 0.1187, 0.4735, 0.9323], ["Ti", 0.1424, 0.9884, 0.9326], ["O", 0.3139, 0.1384, 0.6674], ["O", 0.3041, 0.4952, 0.9096], ["O", 0.1699, 0.8156, 0.6684], ["O", 0.4962, 0.1075, 0.777], ["O", 0.5278, 0.986, 0.8257], ["Nb", 0.198, 0.6388, 0.8227], ["N", 0.9873, 0.837, 0.9104], ["N", 0.1629, 0.1677, 0.9133], ["O", 0.7922, 0.0199, 0.8174], ["O", 0.7363, 0.3282, 0.7398], ["O", 0.8164, 0.667, 0.9616], ["O", 0.947, 0.8762, 0.841], ["O", 0.1501, 0.6492, 0.9107], ["Nb", 0.7201, 0.196, 0.9378], ["O", 0.3162, 0.1728, 0.9612], ["N", 0.1796, 0.3485, 0.6711], ["O", 0.5024, 0.5374, 0.6667], ["Nb", 0.4796, 0.6462, 0.8825], ["O", 0.4509, 0.7981, 0.9045], ["O", 0.6006, 0.8925, 0.7676], ["Nb", 0.3164, 0.9888, 0.6928], ["Nb", 0.0169, 0.7914, 0.8083], ["O", 0.174, 0.3552, 0.9624], ["O", 0.3614, 0.7268, 0.7871], ["Nb", 0.4801, 0.4838, 0.8088], ["O", 0.5546, 0.3593, 0.804], ["O", 0.7593, 0.2586, 0.8247], ["O", 0.4278, 0.1543, 0.8479], ["O", 0.8552, 0.1561, 0.6695], ["O", 0.9975, 0.9809, 0.962], ["N", 0.5176, 0.0027, 0.958], ["N", 0.3264, 0.8557, 0.7251], ["Nb", 0.3404, 0.4861, 0.7011], ["Nb", 0.3358, 0.3439, 0.9324], ["N", 0.262, 0.5805, 0.731], ["Ti", 0.846, 0.971, 0.6908], ["Nb", 0.5491, 0.837, 0.8089], ["O", 0.1863, 0.8522, 0.9615]]}, "definitions": "The barrier for holes is the channel's valence edge less the insulator's, and that for electrons is the insulator's conduction edge less the channel's. By our own rule, the glass's valence edge passes over one filled level for every 20 anions, which in oxides usually puts it 0.2 to 0.7 eV under the highest, and with nitrogen can put it further. Its conduction edge passes over up to as many empty levels that are spread over fewer than ten atoms.", "run_times": ["r²SCAN and HSE06 on the channel's crystal (8 atoms): 8 s on 16 vCPUs (Intel Xeon).", "melt, quench and vibrations of the glass with PET-MAD, 6 runs (108 atoms): 1,776 to 2,561 s each on 4 vCPUs (AMD EPYC).", "r²SCAN relaxation of the glass in the DFT code, 6 runs (108 atoms): 323 to 828 s each on 16 vCPUs (AMD EPYC, Intel Xeon).", "levels of the glass in the DFT code, once with HSE06 and twice with dielectric-dependent PBE0, 6 runs (108 atoms): 429 to 941 s each on 16 vCPUs (AMD EPYC, Intel Xeon).", "melt and quench of the insulator on the channel with PET-MAD, 10 runs (271 atoms): 695 to 1,587 s each on 16 vCPUs (AMD EPYC, Intel Xeon).", "r²SCAN relaxation of the stack in the DFT code, 10 runs (367 atoms): 182 to 690 s each on 16 vCPUs (AMD EPYC, Intel Xeon)."]}